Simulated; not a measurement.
{"formula": "FeSnSbO6", "space_group": "P-31c", "property": "Mössbauer parameters", "of": {"nucleus": "119Sn"}, "method": {"name": "r²SCAN", "program": "dft", "known_error": "In our tests its isomer shifts missed 27 measured ones by 0.12 mm/s on average, and its splittings were typically a quarter off, and too large for tin(II)."}, "notes": ["The parameters are for atoms at rest. Velocities are for the γ ray of 23.87 keV. They are calculated without the U, on the structure and in the magnetic order that r²SCAN+U gave. The splitting has the sign of eQVzz, for the excited level's tabulated quadrupole moment Q of −132 mb (Stone, IAEA, INDC(NDS)-0833, 2021).", "The hyperfine field rests on the calculated magnetic order, leaves out its orbital and dipolar parts, and isn't given as a value. At Sb in Pd₂MnSb it was 15% too large (Phys. Rev. C 13, OSTI 7362589).", "The isomer shift is against CaSnO₃ or SnO₂, from the density at the nucleus by a straight line that is fitted to the measured shifts of 27 sites. How well it ranks similar crystals hasn't been tested.", "Spin–orbit coupling is left out, which can move the gradients at and beside Sn and Sb. In our tests it moved some heavy elements' by next to nothing, and Bi's in Bi₂Se₃ by over half.", "The gradients are those of the magnetic state, whose order, uneven filling of the orbitals or slight distortion can give a site a gradient or an asymmetry that the structure's symmetry forbids.", "The remaining notes are on the crystal's structure and ground state.", "In our tests on oxides, the gap in r²SCAN with a U missed measured ones by 0.5 eV on average, and was about as often too wide as too narrow.", "r²SCAN+U can choose the wrong magnetic order, or give one to a crystal that really has none."], "values": {"sites": {"Sn": {"isomer_shift_mm_per_s": 0.17, "quadrupole_splitting_mm_per_s": -0.55, "Vzz_1e21_V_per_m2": 6.64, "asymmetry": 0, "Vzz_axis": "along c", "contact_hyperfine_field_T": null}}}, "structure": {"cell": {"a": 5.193, "c": 8.752}, "sites": [["Fe", "2b", 0, 0, 0], ["Sn", "2c", "1/3", "2/3", 0.25], ["Sb", "2d", "2/3", "1/3", 0.25], ["O", "12i", 0.0108, 0.3428, 0.6274]], "relaxed_in": "r²SCAN+U (U = 2.5 eV on Fe)", "starting_structure": "a calculated one from the Alexandria database"}, "ground_state": {"method": "r²SCAN+U", "program": "dft", "energy_above_hull_meV_per_atom": 122, "magnetic_order": "antiferromagnetic"}, "notes_on_the_results": {"notes": ["At Sn the calculation gives a contact hyperfine field of zero.", "By Löwdin's projections, Sn's valence shell holds 0.83 s and 1.47 p electrons, of which the p orbital along the axis of Vzz holds 0.48 electrons, and the two across it 0.50 each on average. These counts move charge from anions to cations, so they compare only between sites with like neighbours, and to about 0.03 electron. In our tests an imbalance of under 0.2 electron followed the gradient poorly. In a few test crystals an s electron was worth about +3.6 mm/s of shift, and a p electron −0.4.", "The remaining notes are on the crystal's structure and ground state.", "The crystal lies 122 meV per atom above another structure of this formula, one built by analogy with a form of CrSnSbO₆, in space group P4_2nm."]}, "run_times": {"this_property": ["r²SCAN single point (18 atoms, 48 k-points, spin-polarised): 18 s on 4 vCPUs (Intel Xeon).", "r²SCAN single point (18 atoms, 245 k-points, spin-polarised): 14 s on 16 vCPUs (Intel Xeon).", "r²SCAN single point with electric field gradients (18 atoms, 245 k-points, spin-polarised): 25 s on 16 vCPUs (Intel Xeon).", "r²SCAN single point (18 atoms, 245 k-points, spin-polarised): 30 s on 16 vCPUs (Intel Xeon).", "Together these used 20 vCPU-minutes."]}}